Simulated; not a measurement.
{"reaction": "[Cu(H₂O)₄]⁺ + CH₅N ⇌ [Cu(CH₅N)(H₂O)₃]⁺ + H₂O", "what": "Binding of CH₅N, to give Cu(I) with 1 × methylamine, at a net charge of +1", "ligand": {"name": "methylamine", "as_a_neutral_molecule": "CH₅N", "SMILES_without_its_movable_protons,_and_with_its_donors_numbered": "C[NH2:1]"}, "about": "An equilibrium in water at 25 °C and infinite dilution, of the sort that decides what wet etches, cleans and polishes dissolve and keep in solution. A complex here has one central atom, and is given in its lowest form found, with whatever number of bound waters that has. Ions and ligands are crossed to fill series, so many of these species would really precipitate, polymerise or react further, or form too slowly to be seen, and none of that is considered.", "series": ["Binding of CH₅N, to give M(I) with 1 × methylamine, at a net charge of +1", "Binding of L, with a charge of 0, to give Cu(I) with 1 × L, at a net charge of +1", "Binding of CH₅N, to give Cu(I) with n × methylamine, at a net charge of +1"], "method": {"solvent": "There are two models of the water, both inside a continuum. The fuller one gives each solute 12 explicit outer waters, beyond any that are bound to its centre. The other has no outer waters. The continuum has no hydrogen bonds, and hydrates small or highly charged ions too weakly, so without outer waters a reaction that neutralises charge is often too favourable by many powers of ten.", "structures": "The learned potential OrbMol-v2, with a cheap continuum and corrections from DFT, searched the number of bound waters, the donors, the protons' places, the shape and the conformation. The lowest forms were then relaxed in B3LYP-D4 by PySCF, in C-PCM water with SMD's radii, with def2-SVP on H to F, def2-TZVP on heavier atoms (less the main groups' f functions), and diffuse functions on N, chalcogens and halogens. They were ranked by their free energy in ωB97M-V, the main method, less 8 kJ/mol for each bound water, which is our estimate of its gain from outer waters. The lowest was given outer waters, as were any close second and any likely form with one or two more bound waters, which may last only among outer ones. The lowest of those was then taken, by that method and the potential's vibrations, or by DFT's own where those were in doubt. It's used in every method. The model with no outer waters uses the form from which that cluster was begun, which needn't be its own lowest. Except under its clusters, a species is described below as it is with no outer waters.", "outer_waters": "The learned potential searched about 250 arrangements of the outer waters on that form, and B3LYP-D4 relaxed the whole of the likeliest cluster in which the solute keeps its protons and ligands. Its vibrations are from one-sided differences of DFT's forces, less the potential's estimate of their anharmonic error. A solute X has the chemical potential of X(H₂O)₁₂, less that of (H₂O)₁₂ at a twelfth of the liquid's concentration. One minimum so stands for the liquid's many arrangements. Bound waters may come off as it relaxes, which leaves more than 12 outer ones, and those further ones are subtracted at water's own chemical potential. The solute's conformation isn't searched again among the waters, so it may keep an inner hydrogen bond that they would really open. A free ligand, or an ion with only water's ligands, usually has the mean of two or three independent searches. Any CCSD(T) value with outer waters is ωB97M-V's, plus what CCSD(T) changes in the reaction without them, in which each proton is for this counted as H₃O⁺ less H₂O. There is none if a species has another form among the waters.", "free_energies": "All methods share the terms for nuclear motion: a rigid rotor with B3LYP-D4's unscaled harmonic vibrations, from differences of its forces, with Grimme's free-rotor entropy for modes under about 100 cm⁻¹. Small imaginary wavenumbers, which waters' nearly free turns often give, count as real. The terms include the spin's multiplicity and the symmetry number, which for a complex and its clusters is that of its donors on the nearest ideal polyhedron, halved if it's chiral and its ligand isn't. A linear complex has the whole molecule's, if that is larger. Other forms, conformers and orbital degeneracy aren't counted. Solutes are at 1 mol/L, and water is the pure liquid.", "energies": "Final energies are single points by PySCF, in the def2-TZVPD basis with density fitting, in SMD's continuum of water at 25 °C, with SMD18's radii for Br and I and at least 2 Å for each metal. Elements past Kr have def2's scalar-relativistic core potentials, and there is no other relativity, no spin–orbit coupling and no counterpoise correction. The second continuum is C-PCM, with 1.2 times the van der Waals radii (1.32 Å for H, and at least 2.4 Å for metals) and no surface tensions. The values in a vacuum are on the same structures. There most ions with two or more negative charges don't bind their last electrons, which only the basis holds in. CCSD(T) is a composite estimate of its basis limit in a vacuum, with ωB97M-V's solvation energy added: Hartree–Fock in quadruple zeta, MP2's correlation extrapolated from triple and quadruple zeta (both by PySCF), and Psi4's DLPNO-CCSD(T) less its local MP2 in triple zeta, with its normal cut-offs, but for a tight one on pairs and looser ones on triples. The bases are jun-cc-pV(n+d)Z for H, B to F and Al to Cl, cc-pwCVnZ for the d block, and aug-cc-pwCVnZ less its highest diffuse shell for the heavier p block, with core potentials from Cu on. The d block's outer cores and the heavier p block's d shells are correlated, and other cores are frozen. On 14 small reactions of ours, the local approximation was 0.014 eV (0.6% of their mean size) from canonical CCSD(T) on average, and at most 0.04 eV (3%), and bound every complex a little too weakly.", "water": "With outer waters, a water molecule's chemical potential is the step from (H₂O)₁₂ to (H₂O)₁₃, by the means of about 16 searches of each. Without them, it's that of one molecule in the continuum, at 55.34 mol/L.", "properties": "Charges, spins and Wiberg's bond orders are of ωB97M-V's orbitals in SMD, in intrinsic atomic orbitals that are built on the free atoms' Hartree–Fock orbitals. The frontier levels are that calculation's too, where the lowest empty one is often a diffuse state, and the dipole is about the centre of mass.", "tests": "Of 464 species that were searched again with twice the starts, 13 came out over 14 kJ/mol lower with outer waters, which is 2.5 powers of ten in a constant, and 13 as much higher. The largest fall was 25 kJ/mol. Of 925 searches of outer waters on ions that had several, 1 ended over 25 kJ/mol above their middle one, or the lower of two. Such a stray is left out, but wouldn't be noticed in a complex with a ligand, which nearly always has only one. In 189 reactions with no outer waters, ωB97M-V/def2-QZVPPD was 2.9 kJ/mol from the main method on average (4.2% of their free energies' mean size). In 189 reactions with no outer waters, ωB97M-V by Psi4 was 0.9 kJ/mol from the main method on average (1.3% of their free energies' mean size).", "runs": "The runs below include those on rival forms, whose warnings needn't apply to the forms that are used."}, "results": [{"model": "with 12 outer waters", "equation": "[Cu(H₂O)₄]⁺ + CH₅N ⇌ [Cu(CH₅N)(H₂O)₃]⁺ + H₂O", "known_error": "Against 553 binding constants that were measured, or follow from measured constants, ωB97M-V's values with 12 outer waters were 2.5 powers of ten off on average (50% of their mean size), with a mean error of +1.8. The other methods' average misses were: PBE0-D3(BJ) 3.3, r²SCAN-D4 2.9, CCSD(T) 2.5 (on 131). Between like-charged cases that differ only in the ion or the ligand, the 2741 changes were off by 67% of their measured mean size, and 92% of the 1754 of a power of ten or more had the right sign. Within one oxidation state, the 2708 changes were off by 67% of their measured mean size, and 92% of the 1736 of a power of ten or more had the right sign. The check of ωB97M-V, whose marks were 2 powers of ten, 50% and 85%, was missed. For the 270 with a ligand that we class, like this one, as binding by one donor, the mean error was +0.3, with a standard deviation of 1.9. For the 8 with this case's charges, the mean error was +0.3, with a standard deviation of 1.5. For the 5 with this ion, the mean error was −1.1, with a standard deviation of 1.3. For the 2 with this ligand, the mean error was +2.9.", "scatter": "Independent searches of one solute's outer waters scatter by about 6 kJ/mol, which here is a standard deviation of about 1.4 in the value.", "log₁₀ K of binding": {"ωB97M-V": 6.1, "PBE0-D3(BJ)": 6.3, "r²SCAN-D4": 7.0, "CCSD(T)": 7.7}, "agreement": "The 4 methods agree in sign, and span 1.6, or 26% of ωB97M-V's value. They share the structures and the model of the water, whose errors aren't in that spread."}, {"model": "with no outer waters", "equation": "[Cu(H₂O)₄]⁺ + CH₅N ⇌ [Cu(CH₅N)(H₂O)₃]⁺ + H₂O", "known_error": "Against 553 binding constants that were measured, or follow from measured constants, ωB97M-V's values with no outer waters were 9.3 powers of ten off on average (185% of their mean size), with a mean error of +9.3. The other methods' average misses were: PBE0-D3(BJ) 10.0, r²SCAN-D4 10.1, LC-ωPBE-D3(BJ) 10.4, CCSD(T) 9.1 (on 188). Between like-charged cases that differ only in the ion or the ligand, the 2741 changes were off by 121% of their measured mean size, and 93% of the 1754 of a power of ten or more had the right sign. Within one oxidation state, the 2708 changes were off by 120% of their measured mean size, and 93% of the 1736 of a power of ten or more had the right sign. The check of ωB97M-V, whose marks were 2 powers of ten, 50% and 85%, was missed. For the 270 with a ligand that we class, like this one, as binding by one donor, the mean error was +6.9, with a standard deviation of 5.1. For the 8 with this case's charges, the mean error was +3.2, with a standard deviation of 1.3. For the 5 with this ion, the mean error was +1.9, with a standard deviation of 2.8. For the 2 with this ligand, the mean error was +3.0.", "log₁₀ K of binding": {"ωB97M-V": 6.0, "PBE0-D3(BJ)": 6.7, "r²SCAN-D4": 7.9, "LC-ωPBE-D3(BJ)": 7.2, "CCSD(T)": 7.6}, "agreement": "The 5 methods agree in sign, and span 1.9, or 32% of ωB97M-V's value. They share the structures and the model of the water, whose errors aren't in that spread.", "in_another_continuum": {"ωB97M-V in C-PCM": 6.3}}], "free_energy's_parts_kJ_per_mol": {"ωB97M-V energy in a vacuum": -65.3, "ωB97M-V SMD solvation": 13.4, "B3LYP-D4 nuclear motion, with spin and symmetry": 18.0, "total with no outer waters": -34.0, "ωB97M-V change to the model with outer waters": -0.7, "total with 12 outer waters": -34.7}, "species": [{"species": "[Cu(H₂O)₄]⁺", "spin": "singlet", "coordination_number": 4, "shape": "tetrahedral", "bonds_to_the_centre": [{"donor": "H₂O", "B3LYP-D4_lengths_Å": [2.13, 2.135, 2.158, 2.171], "ωB97M-V_bond_orders": [0.12, 0.11, 0.1, 0.1]}], "ωB97M-V_charges_e": {"Cu": 0.76, "H₂O, on average": 0.06}, "most_positive_proton": {"on": "O", "ωB97M-V_charge_e": 0.43, "B3LYP-D4_bond_length_Å": 0.97}, "ωB97M-V_levels_eV": {"highest filled": -8.526, "lowest empty": 0.333}, "ωB97M-V_dipole_D": 4.19, "ωB97M-V_SMD_solvation_energy_kJ_per_mol": -285.2, "CCSD_T1_diagnostic": 0.0129, "B3LYP-D4_zero_point_energy_kJ_per_mol": 247.7, "B3LYP-D4_symmetric_stretch_of_the_bonds_to_the_centre_cm⁻¹": 277, "symmetry_number": 12, "searched": {"relaxations by the learned potential": 264, "constitutions ranked by DFT": 9, "forms that DFT began to relax": 6}, "other_forms": [{"form": "[Cu(H₂O)₃]⁺", "spin": "singlet", "shape": "T-shaped", "donors": {"H₂O": 3}, "free_energy_above_it_with_no_outer_waters_kJ_per_mol": {"ωB97M-V": -3.2, "PBE0-D3(BJ)": -3.8, "r²SCAN-D4": -4.4, "LC-ωPBE-D3(BJ)": -6.5}}, {"form": "[Cu(H₂O)₂]⁺", "spin": "singlet", "shape": "linear", "donors": {"H₂O": 2}, "free_energy_above_it_with_no_outer_waters_kJ_per_mol": {"ωB97M-V": -0.9, "PBE0-D3(BJ)": -2.3, "r²SCAN-D4": 0.8, "LC-ωPBE-D3(BJ)": -6.2}}], "forms_compared_with_outer_waters": {"about": "Each is from its own search, and as DFT left it. Their free energies are by ωB97M-V and the learned potential's vibrations, and are unsure by about 10 kJ/mol. ", "forms": [{"form": "[Cu(H₂O)₄]⁺", "spin": "singlet", "shape": "tetrahedral", "donors": {"H₂O": 4}, "free_energy_kJ_per_mol": 0}, {"form": "[Cu(H₂O)₃]⁺", "spin": "singlet", "shape": "trigonal planar", "donors": {"H₂O": 3}, "free_energy_kJ_per_mol": 6}]}, "its_clusters_with_outer_waters": [{"hydrogen_bonds_given_to_the_outer_waters": 8, "hydrogen_bonds_taken_from_them": 4, "ωB97M-V_charge_on_them_e": 0.31, "B3LYP-D4_bonds_to_the_centre_Å": {"H₂O": [2.062, 2.175, 2.176, 2.201]}, "ωB97M-V_chemical_potential_less_that_with_no_outer_waters_kJ_per_mol": -1.8}, {"hydrogen_bonds_given_to_the_outer_waters": 8, "hydrogen_bonds_taken_from_them": 4, "ωB97M-V_charge_on_them_e": 0.32, "B3LYP-D4_bonds_to_the_centre_Å": {"H₂O": [2.064, 2.183, 2.183, 2.208]}, "ωB97M-V_chemical_potential_less_that_with_no_outer_waters_kJ_per_mol": -3.8}]}, {"species": "CH₅N", "spin": "singlet", "most_positive_proton": {"on": "N", "ωB97M-V_charge_e": 0.294, "B3LYP-D4_bond_length_Å": 1.022}, "ωB97M-V_most_negative_donor's_charge_e": -0.73, "ωB97M-V_levels_eV": {"highest filled": -9.312, "lowest empty": 1.459}, "ωB97M-V_dipole_D": 1.86, "ωB97M-V_SMD_solvation_energy_kJ_per_mol": -15.6, "CCSD_T1_diagnostic": 0.0084, "B3LYP-D4_zero_point_energy_kJ_per_mol": 166.5, "symmetry_number": 1, "searched": {"relaxations by the learned potential": 88, "constitutions ranked by DFT": 1, "forms that DFT began to relax": 2}, "its_clusters_with_outer_waters": [{"hydrogen_bonds_given_to_the_outer_waters": 1, "hydrogen_bonds_taken_from_them": 1, "ωB97M-V_charge_on_them_e": -0.14, "ωB97M-V_chemical_potential_less_that_with_no_outer_waters_kJ_per_mol": 17.2}, {"hydrogen_bonds_given_to_the_outer_waters": 1, "hydrogen_bonds_taken_from_them": 1, "ωB97M-V_charge_on_them_e": -0.12, "ωB97M-V_chemical_potential_less_that_with_no_outer_waters_kJ_per_mol": 16.0}, {"hydrogen_bonds_given_to_the_outer_waters": 0, "hydrogen_bonds_taken_from_them": 1, "ωB97M-V_charge_on_them_e": -0.13, "ωB97M-V_chemical_potential_less_that_with_no_outer_waters_kJ_per_mol": 8.6}]}, {"species": "[Cu(CH₅N)(H₂O)₃]⁺", "spin": "singlet", "coordination_number": 4, "shape": "irregular, and nearest to seesaw", "opposite_each_other": ["H₂O and amine N of CH₅N"], "bonds_to_the_centre": [{"donor": "amine N of CH₅N", "B3LYP-D4_lengths_Å": [1.978], "ωB97M-V_bond_orders": [0.24]}, {"donor": "H₂O", "B3LYP-D4_lengths_Å": [2.041, 2.367, 2.378], "ωB97M-V_bond_orders": [0.15, 0.06, 0.06]}], "ωB97M-V_charges_e": {"Cu": 0.71, "CH₅N": 0.14, "H₂O, on average": 0.05}, "most_positive_proton": {"on": "O", "ωB97M-V_charge_e": 0.435, "B3LYP-D4_bond_length_Å": 0.97}, "ωB97M-V_levels_eV": {"highest filled": -8.311, "lowest empty": 0.553}, "ωB97M-V_dipole_D": 2.18, "ωB97M-V_SMD_solvation_energy_kJ_per_mol": -256.6, "CCSD_T1_diagnostic": 0.0147, "B3LYP-D4_zero_point_energy_kJ_per_mol": 360.7, "symmetry_number": 1, "searched": {"relaxations by the learned potential": 132, "constitutions ranked by DFT": 4, "forms that DFT began to relax": 6}, "other_forms": [{"form": "[Cu(CH₅N)(H₂O)₂]⁺", "spin": "singlet", "shape": "T-shaped", "donors": {"amine N of CH₅N": 1, "H₂O": 2}, "free_energy_above_it_with_no_outer_waters_kJ_per_mol": {"ωB97M-V": -9.0, "PBE0-D3(BJ)": -10.2, "r²SCAN-D4": -6.9, "LC-ωPBE-D3(BJ)": -11.6}}, {"form": "[Cu(CH₅N)(H₂O)]⁺", "spin": "singlet", "shape": "linear", "donors": {"amine N of CH₅N": 1, "H₂O": 1}, "free_energy_above_it_with_no_outer_waters_kJ_per_mol": {"ωB97M-V": -12.6, "PBE0-D3(BJ)": -15.2, "r²SCAN-D4": -7.1, "LC-ωPBE-D3(BJ)": -17.3}}], "B3LYP-D4_harmonic_wavenumbers_cm⁻¹": "42i 23i 52 57 65 76 87 93 107 149 159 202 233 280 293 313 326 392 413 430 539 566 1000 1019 1037 1223 1326 1429 1456 1470 1573 1576 1582 1590 3037 3124 3152 3478 3534 3754 3765 3767 3826 3842 3845", "B3LYP-D4_atoms_Å": "Cu 0.000 0.000 0.000; C -0.193 -0.736 -2.830; N -0.132 0.433 -1.926; H -1.050 -1.367 -2.556; H 0.723 -1.333 -2.722; H -0.297 -0.433 -3.884; H -0.966 1.010 -2.066; H 0.652 1.031 -2.200; O -2.015 -1.102 0.614; O 1.009 -2.137 0.127; O 0.410 0.347 1.969; H -0.335 0.114 2.547; H 1.367 -2.391 -0.738; H -2.758 -0.789 0.075; H 1.782 -2.123 0.713; H -1.917 -2.035 0.368; H 0.630 1.265 2.195", "forms_compared_with_outer_waters": {"about": "Each is from its own search, and as DFT left it. Their free energies are by ωB97M-V and the learned potential's vibrations, and are unsure by about 10 kJ/mol. ", "forms": [{"form": "[Cu(CH₅N)(H₂O)₃]⁺", "spin": "singlet", "shape": "seesaw", "donors": {"amine N of CH₅N": 1, "H₂O": 3}, "free_energy_kJ_per_mol": 0}, {"form": "[Cu(CH₅N)(H₂O)₂]⁺", "spin": "singlet", "shape": "T-shaped", "donors": {"amine N of CH₅N": 1, "H₂O": 2}, "free_energy_kJ_per_mol": 5}]}, "its_clusters_with_outer_waters": [{"hydrogen_bonds_given_to_the_outer_waters": 7, "hydrogen_bonds_taken_from_them": 3, "ωB97M-V_charge_on_them_e": 0.23, "B3LYP-D4_bonds_to_the_centre_Å": {"amine N of CH₅N": [1.98], "H₂O": [2.022, 2.338, 2.474]}, "ωB97M-V_chemical_potential_less_that_with_no_outer_waters_kJ_per_mol": 1.4}], "the_first_cluster's_B3LYP-D4_atoms_Å": "Cu 0.000 0.000 0.000; C -1.416 1.208 -2.304; N -0.344 1.441 -1.313; H -2.358 0.998 -1.781; H -1.167 0.338 -2.926; H -1.564 2.083 -2.959; H -0.581 2.280 -0.769; H 0.522 1.668 -1.806; O -2.319 -0.645 0.574; O 0.658 -1.772 0.718; O 0.517 1.124 1.984; H 0.175 0.646 2.774; H 0.516 -2.481 0.034; H -2.736 0.212 0.823; H 1.620 -1.786 0.976; H -2.160 -1.144 1.401; H 0.193 2.040 2.122; O -2.392 -2.257 -1.612; H -3.178 -2.821 -1.554; H -2.450 -1.649 -0.833; O -0.630 -0.027 4.250; H -0.905 -0.858 3.795; H -1.384 0.602 4.181; O -0.455 3.612 2.908; H -1.160 3.139 3.402; H 0.332 3.641 3.506; O 3.238 -1.672 1.453; H 3.322 -0.718 1.712; H 3.413 -2.174 2.263; O -3.311 1.822 1.251; H -2.734 2.528 0.859; H -4.219 2.045 0.996; O -2.501 1.961 3.865; H -3.212 2.196 4.479; H -2.921 1.896 2.971; O -1.214 -2.163 2.657; H -1.369 -3.089 2.893; H -0.455 -2.158 2.021; O -0.005 -3.521 -1.205; H -0.164 -4.424 -0.892; H -0.905 -3.143 -1.382; O 1.781 3.478 4.474; H 1.792 4.016 5.279; H 1.803 2.538 4.788; O -1.497 3.666 0.385; H -1.808 4.545 0.123; H -1.036 3.790 1.248; O 1.783 0.840 5.246; H 0.933 0.476 4.902; H 2.470 0.379 4.742; O 3.221 0.997 1.968; H 3.564 1.317 2.815; H 2.236 1.102 2.027"}], "run_times": ["a search by a learned potential (OrbMol-v2, with a cheap continuum), with single points by B3LYP-D4 in C-PCM water in PySCF, 3 runs (3 to 16 atoms): 18 to 95 s each on 8 vCPUs (AMD EPYC).", "relaxation of the likeliest forms by B3LYP-D4 in C-PCM water, in PySCF, 3 runs (3 to 13 atoms): 17 to 305 s each on 4 vCPUs (AMD EPYC).", "a search by a learned potential (OrbMol-v2, with a cheap continuum), with single points and forces by B3LYP-D4 in C-PCM water in PySCF, 2 runs (13 to 17 atoms): 83 to 96 s each on 8 vCPUs (AMD EPYC, Intel Xeon).", "vibrations by B3LYP-D4 in C-PCM water, in PySCF, 7 runs (3 to 14 atoms): 5 to 285 s each on 4 vCPUs (AMD EPYC, Intel Xeon).", "def2-TZVPD single points in PySCF, in four functionals in SMD water, and in ωB97M-V also in C-PCM and a vacuum, 8 runs (3 to 17 atoms): 11 to 345 s each on 4 vCPUs (AMD EPYC, Intel Xeon).", "a search of outer waters by a learned potential (OrbMol-v2, with a cheap continuum), 9 runs (43 to 53 atoms): 643 to 1,024 s each on 32 vCPUs (AMD EPYC).", "relaxation with outer waters by B3LYP-D4 in C-PCM water, in PySCF, 9 runs (43 to 53 atoms): 284 to 839 s each on 16 vCPUs (AMD EPYC, Intel Xeon).", "def2-TZVPD single points in PySCF, in three functionals in SMD water, 6 runs (46 to 53 atoms): 637 to 1,276 s each on 16 vCPUs (AMD EPYC, Intel Xeon).", "vibrations with outer waters by B3LYP-D4 in C-PCM water, in PySCF, 9 runs (43 to 53 atoms): 957 to 1,804 s each on 32 vCPUs (AMD EPYC, Intel Xeon).", "def2-TZVPD single points in PySCF, in three functionals in SMD water, 3 runs (43 atoms): 706 to 747 s each on 8 vCPUs (AMD EPYC).", "relaxation of the likeliest forms by B3LYP-D4 in C-PCM water, in PySCF (17 atoms): 316 s on 8 vCPUs (AMD EPYC).", "vibrations by B3LYP-D4 in C-PCM water, in PySCF (17 atoms): 139 s on 16 vCPUs (AMD EPYC)."]}